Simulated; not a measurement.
{"formula": "In2SiSeS2", "space_group": "P-1", "property": "effective masses", "method": {"name": "r²SCAN+rVV10 without spin–orbit coupling or phonons, as the bare bands' conductivity masses, averaged over each edge's carriers at 300 K", "program": "The DFT code and BoltzTraP2 26.3.1", "known_error": "In our tests against HSE06 with spin–orbit coupling, r²SCAN's mean masses were 8% off for the electrons of 12 semiconductors and 13% off for the holes of nine, which were mostly too light."}, "notes": ["A carrier's mass is the harmonic mean over directions.", "The distance to the next band is the least at one k-point, among the states within 0.1 eV of the edge.", "Spin–orbit coupling on its heavy atoms can change the masses markedly.", "Coordinates of k are in the reciprocal axes of the conventional cell.", "The remaining notes are on the crystal's structure and ground state.", "The gap in r²SCAN+rVV10 is typically 20 to 30% too narrow, by our tests."], "caution": "Some of these results are doubtful; see the notes after them.", "values": {"electron_mass_mₑ": 0.47, "electron_masses_by_direction_mₑ": {"at 18° from [10−1]": 0.28, "at 9° from the normal to the ac plane": 0.63, "at 10° from [101]": 0.77}, "electron_mass_within_layers_mₑ": 0.41, "electron_density_of_states_mass_mₑ": 1.2, "effective_density_of_conduction_states_at_300_K_per_cm3": 3.2e+19, "conduction_bottom_at": "near k = (0.19, 0.01, 0.35)", "distance_to_the_next_conduction_band_eV": 0.52, "hole_mass_mₑ": 0.86, "hole_masses_by_direction_mₑ": {"at 13° from [1−1−1]": 0.56, "at 12° from [01−1]": 0.78, "at 15° from [111]": 2.4}, "hole_mass_within_layers_mₑ": 0.88, "hole_density_of_states_mass_mₑ": 1.7, "effective_density_of_valence_states_at_300_K_per_cm3": 5.6e+19, "valence_top_at": "near k = (0.57, −0.37, 0.16)", "distance_to_the_next_valence_band_eV": 0.23}, "structure": {"cell": {"a": 6.385, "b": 6.67, "c": 8.23, "alpha": 113.75, "beta": 93.2, "gamma": 102.16}, "sites": [["In", "2i", 0.0146, 0.3762, 0.1477], ["In", "2i", 0.2778, 0.2454, 0.6003], ["Si", "2i", 0.4501, 0.0745, 0.1806], ["Se", "2i", 0.3097, 0.7523, 0.566], ["S", "2i", 0.1277, 0.0224, 0.2253], ["S", "2i", 0.5015, 0.7538, 0.995]], "relaxed_in": "r²SCAN+rVV10", "starting_structure": "a calculated one from the Open Quantum Materials Database"}, "ground_state": {"method": "r²SCAN+rVV10", "program": "dft", "energy_above_hull_meV_per_atom": 107, "magnetic_order": "none"}, "notes_on_the_results": {"notes": ["HSE06 puts the conduction bottom near k = (−0.13, 0.39, 0.28), so the electrons' masses may differ from these."]}, "run_times": {"this_property": ["r²SCAN+rVV10 single point with band energies, 5 runs (12 atoms, 36 k-points): from 13 s (bands at 100 k-points) to 17 s (bands at 286 k-points) on 16 vCPUs, summing to 72 s.", "r²SCAN+rVV10 single point with band energies (12 atoms, 36 k-points, bands at 2 k-points): 9 s on 4 vCPUs (AMD EPYC).", "BoltzTraP2, band interpolation and Boltzmann transport (12 atoms, 4 bands, 602 irreducible k-points): 9 s on 4 vCPUs (AMD EPYC).", "Together these used 20 vCPU-minutes."]}}